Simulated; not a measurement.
{"material": "amorphous SiO₂/largely crystalline HfO₂ with an oxide layer of 75% Lu and 25% Sn", "family": "dipole layers between amorphous silica and largely crystalline hafnia", "design": {"dopant": "Sn", "codopant": "Lu", "share": 75}, "added_cations_1e14_per_cm2": {"Lu": 5.44, "Sn": 1.81}, "method": "Learned potentials made this structure. NEP89 quenched the two films, and PET-MAD relaxed them, and then, with every mass set to 25 u, melted the middle of the stack at 5000 K, held it at 3200 K for 4.5 ps, cooled it to 1400 K in 9 ps and then to 100 K, and relaxed it. r²SCAN at 500 eV (PAW, Γ point, dipole correction) then relaxed it for up to 12 steps, towards 0.12 eV/Å. Atoms tagged 0 stayed where the potentials put them, and those tagged 2 moved as one body. The undoped stacks' and crystalline oxides' values were calculated beforehand in the DFT code, with the same PAW files. A threshold shift is the vacuum step of a blank, which is the same stack with a layer of HfO₂, less this stack's.", "check_against_measurements": "This method missed its check: for six elements, differences between mean shifts were 0.32 V off, where 0.25 was allowed and predicting no change gives 0.44. That supports a large change's direction, and not its size. The other quantities are unchecked. No measured shift was compared for Lu. No measured shift was compared for Sn.", "limits": "There is no silicon channel, gate metal or fixed charge, and the layer was put at the interface by hand. The potentials have no explicit long-range electrostatics. PET-MAD's energies favour large dipoles more than r²SCAN's do, so it probably exaggerates differences between layers. The slab's free faces can set its gap. The melt's height is fixed by an assumed volume for each oxide, which the added thickness mostly repeats.", "note": "This is one small glass. Its step scatters from glass to glass by 0.6 to 1.2 V, depending on the layer, so only the mean of many is a prediction. A state's shares are as the DFT code divides it among the atoms, and another division would give other shares.", "zero_of_the_shifts": "The blank only adds HfO₂ to HfO₂, which should shift nothing, yet its vacuum step lies 0.26 ± 0.05 V from that of the stack with no layer, for an unknown cause. So the zero of these shifts is unsure by about that much, and those from the blank were mostly more negative than the measured ones.", "threshold_shift_of_all_cells_V": {"mean": -0.332, "standard_error": 0.072, "cells": 120, "mean_from_the_stack_with_no_layer": -0.061}, "left_out_of_the_mean_because": "the gap was under 0.2 eV", "r2SCAN": {"vacuum_step_hafnia_less_silica_eV": -0.637, "slab_gap_eV": 0.037, "highest_filled_state_shares": {"Si": 0.0, "O": 0.82, "Hf": 0.03, "Lu": 0.05, "Sn": 0.1}, "lowest_empty_state_shares": {"Si": 0.01, "O": 0.68, "Hf": 0.01, "Lu": 0.05, "Sn": 0.25}, "threshold_shift_V": -0.611, "largest_force_left_eV_per_angstrom": 0.107, "dopants": {"Lu": {"effective_coordination_number": 5.33, "oxygen_bond_angstrom": 2.207, "share_of_its_oxygens_on_Si": 0.45, "share_of_its_oxygens_on_Hf": 0.45}, "Sn": {"effective_coordination_number": 4.4, "oxygen_bond_angstrom": 2.051, "share_of_its_oxygens_on_Si": 0.22, "share_of_its_oxygens_on_Hf": 0.56}}, "Si_O_Si_bridges": 44, "oxygens_on_one_Si": 9, "O_O_bonds": 0}, "structure_from_the_learned_potentials": {"cell_angstrom": [10.5, 10.5, 29.0], "elements": "Si O O O O O O Si O Si O O Si O Si Si O O O O O O O Si O Si Si Si O Si O O Si O Si O O O Si Si O O O O O O Si Si O O O O O O Si Si O O O O O Si Si O O O O Si O Si O Si Hf O O Hf O O Hf Hf Hf O O Hf O O Hf O O O O O O Hf Hf O O Hf O O O O O O O O Hf O O Hf O O Hf Hf O O Hf O O O O O O Hf O Hf O O O Hf O O O Hf Hf Hf Hf O O O O O Hf Hf O O Lu O O O Sn O Lu Lu O Lu O O Sn O O O Lu O Lu", "tags": "111010101010111010011001010101100011111010010110000111001101001101000001211112221112221121212212111211121112221221221211222121111212212121212222111111111111111111111", "positions_angstrom": [[7.386, 4.099, 12.034], [2.485, 10.22, 10.737], [3.171, 8.729, 12.473], [4.388, 4.452, 6.18], [2.048, 6.904, 11.334], [7.135, 4.186, 6.113], [2.437, 2.093, 11.975], [8.097, 5.47, 6.488], [6.446, 2.761, 12.139], [2.338, 1.19, 5.924], [6.477, 1.484, 9.874], [5.652, 2.505, 7.557], [5.85, 7.664, 9.72], [7.074, 6.628, 9.899], [1.025, 5.965, 12.174], [0.326, 8.301, 8.549], [8.398, 8.447, 12.01], [5.387, 7.601, 8.157], [7.51, 8.94, 7.091], [7.225, 0.268, 12.102], [8.92, 6.609, 15.702], [2.685, 3.723, 7.892], [7.8, 0.941, 7.681], [1.008, 2.804, 11.419], [9.202, 10.196, 5.535], [6.208, 1.341, 11.46], [0.176, 9.542, 5.867], [0.674, 9.94, 15.868], [9.549, 5.746, 5.787], [3.267, 1.064, 10.995], [10.014, 6.457, 11.73], [5.148, 8.707, 5.895], [6.307, 1.23, 8.329], [0.181, 9.492, 7.481], [1.979, 8.649, 11.065], [6.424, 5.24, 12.675], [9.608, 8.194, 9.641], [4.666, 7.313, 10.783], [7.352, 5.198, 9.222], [5.132, 10.328, 6.152], [9.746, 3.984, 19.707], [1.743, 5.409, 5.952], [5.978, 4.854, 8.394], [2.596, 4.801, 16.611], [0.517, 6.892, 7.759], [3.516, 1.832, 9.564], [4.51, 7.78, 12.361], [0.481, 6.482, 6.185], [0.49, 7.967, 5.399], [2.345, 2.781, 5.466], [3.814, 0.568, 5.606], [6.47, 9.076, 10.245], [1.667, 8.442, 9.426], [1.196, 4.407, 11.737], [2.765, 4.144, 6.322], [6.256, 7.944, 6.827], [7.769, 4.237, 10.448], [5.877, 8.559, 12.752], [8.501, 5.274, 8.063], [4.705, 0.828, 11.676], [6.557, 0.323, 5.489], [7.849, 10.387, 6.42], [7.013, 9.202, 11.795], [1.287, 6.186, 13.786], [1.267, 0.123, 5.294], [1.095, 2.599, 9.756], [5.297, 0.058, 7.777], [2.272, 2.344, 8.637], [1.971, 1.234, 7.508], [5.749, 4.013, 7.003], [7.004, 6.656, 6.208], [9.751, 8.001, 11.274], [10.021, 2.249, 23.27], [7.703, 1.317, 15.629], [6.899, 4.026, 20.093], [0.443, 5.805, 19.57], [1.827, 2.096, 18.17], [3.623, 3.997, 23.697], [2.181, 7.496, 22.175], [4.772, 5.746, 23.263], [3.08, 3.797, 18.261], [10.108, 7.601, 19.449], [9.987, 0.455, 15.352], [10.019, 5.748, 23.279], [6.021, 5.747, 21.678], [6.063, 0.496, 23.644], [3.418, 0.68, 18.386], [7.196, 2.742, 17.873], [8.872, 7.499, 23.706], [3.71, 4.017, 14.101], [8.875, 0.505, 23.705], [9.049, 3.967, 15.77], [8.872, 3.996, 23.7], [4.77, 9.243, 23.269], [0.677, 9.313, 19.365], [0.771, 9.241, 21.694], [6.269, 6.746, 15.599], [6.188, 5.837, 19.499], [3.851, 2.358, 16.862], [0.814, 3.999, 23.643], [7.153, 7.551, 20.124], [4.365, 5.407, 18.755], [5.669, 7.548, 18.174], [3.299, 9.245, 21.881], [4.224, 2.401, 19.41], [0.584, 8.478, 15.239], [3.561, 7.744, 18.278], [8.55, 2.249, 21.881], [0.815, 0.498, 23.643], [7.436, 7.498, 22.172], [6.042, 4.019, 15.652], [3.623, 7.496, 23.696], [10.022, 9.247, 23.281], [6.355, 9.282, 19.305], [8.549, 9.25, 21.894], [3.295, 5.746, 21.88], [5.864, 2.049, 16.095], [0.778, 2.247, 21.688], [7.167, 0.504, 20.072], [9.726, 2.156, 17.832], [0.769, 5.751, 21.692], [3.302, 2.245, 21.887], [6.064, 4.003, 23.644], [6.187, 2.172, 19.496], [3.624, 0.494, 23.7], [0.402, 2.14, 19.573], [10.308, 2.122, 12.179], [4.854, 1.317, 14.662], [5.542, 0.705, 17.946], [7.437, 0.499, 22.177], [2.162, 7.237, 19.757], [8.548, 5.749, 21.891], [6.063, 7.493, 23.639], [7.585, 7.342, 16.885], [7.434, 3.999, 22.172], [8.801, 0.55, 17.085], [4.77, 2.246, 23.276], [7.698, 9.323, 17.638], [6.024, 2.253, 21.693], [4.384, 9.405, 19.306], [0.813, 7.498, 23.653], [6.024, 9.242, 21.687], [2.185, 3.996, 22.171], [2.186, 0.495, 22.173], [4.174, 6.638, 13.465], [2.139, 0.042, 15.487], [4.409, 5.506, 15.485], [2.332, 9.366, 18.026], [9.985, 0.372, 19.704], [3.376, 7.395, 16.3], [8.843, 3.997, 17.799], [7.649, 5.664, 18.064], [2.414, 8.066, 14.503], [2.895, 2.126, 14.872], [1.898, 4.138, 19.931], [7.586, 5.216, 14.698], [0.918, 3.1, 14.803], [0.001, 9.838, 17.398], [4.25, 4.609, 12.261], [8.557, 3.982, 13.123], [2.083, 0.478, 20.069], [0.097, 5.234, 17.684], [0.596, 5.039, 15.582], [0.506, 8.896, 11.798], [9.58, 2.313, 14.2]]}, "structure_after_r2SCAN": {"cell_angstrom": [10.5, 10.5, 29.0], "elements": "Si O O O O O O Si O Si O O Si O Si Si O O O O O O O Si O Si Si Si O Si O O Si O Si O O O Si Si O O O O O O Si Si O O O O O O Si Si O O O O O Si Si O O O O Si O Si O Si Hf O O Hf O O Hf Hf Hf O O Hf O O Hf O O O O O O Hf Hf O O Hf O O O O O O O O Hf O O Hf O O Hf Hf O O Hf O O O O O O Hf O Hf O O O Hf O O O Hf Hf Hf Hf O O O O O Hf Hf O O Lu O O O Sn O Lu Lu O Lu O O Sn O O O Lu O Lu", "tags": "111010101010111010011001010101100011111010010110000111001101001101000001211112221112221121212212111211121112221221221211222121111212212121212222111111111111111111111", "positions_angstrom": [[7.187, 4.027, 11.861], [2.298, 10.295, 10.685], [3.194, 8.781, 12.286], [4.388, 4.452, 6.18], [2.08, 6.878, 11.226], [7.135, 4.186, 6.113], [2.36, 2.09, 11.983], [8.097, 5.47, 6.488], [6.213, 2.743, 12.074], [2.338, 1.19, 5.924], [6.449, 1.439, 9.88], [5.652, 2.505, 7.557], [5.906, 7.654, 9.69], [7.125, 6.614, 9.893], [1.0, 5.977, 12.032], [0.326, 8.301, 8.549], [8.418, 8.474, 12.028], [5.387, 7.601, 8.157], [7.51, 8.94, 7.091], [7.162, 0.289, 12.116], [8.701, 6.773, 15.398], [2.685, 3.723, 7.892], [7.8, 0.941, 7.681], [0.952, 2.818, 11.35], [9.202, 10.196, 5.535], [6.089, 1.285, 11.434], [0.176, 9.542, 5.867], [0.422, 9.974, 15.581], [9.549, 5.746, 5.787], [3.183, 1.058, 10.977], [9.991, 6.427, 11.567], [5.148, 8.707, 5.895], [6.307, 1.23, 8.329], [0.181, 9.492, 7.481], [1.974, 8.668, 10.992], [6.175, 5.226, 12.348], [9.608, 8.267, 9.636], [4.711, 7.27, 10.738], [7.352, 5.188, 9.185], [5.132, 10.328, 6.152], [9.603, 4.134, 19.436], [1.743, 5.409, 5.952], [5.978, 4.854, 8.394], [2.373, 4.929, 16.32], [0.517, 6.892, 7.759], [3.505, 1.877, 9.598], [4.519, 7.835, 12.266], [0.481, 6.482, 6.185], [0.49, 7.967, 5.399], [2.345, 2.781, 5.466], [3.814, 0.568, 5.606], [6.503, 9.064, 10.239], [1.696, 8.431, 9.38], [1.236, 4.412, 11.644], [2.765, 4.144, 6.322], [6.256, 7.944, 6.827], [7.686, 4.116, 10.332], [5.877, 8.564, 12.728], [8.501, 5.274, 8.063], [4.611, 0.702, 11.624], [6.557, 0.323, 5.489], [7.849, 10.387, 6.42], [7.03, 9.218, 11.788], [1.228, 6.251, 13.621], [1.267, 0.123, 5.294], [1.065, 2.586, 9.717], [5.297, 0.058, 7.777], [2.272, 2.344, 8.637], [1.971, 1.234, 7.508], [5.749, 4.013, 7.003], [7.004, 6.656, 6.208], [9.74, 8.005, 11.245], [9.9, 2.421, 22.934], [7.516, 1.448, 15.337], [6.782, 4.193, 19.741], [0.287, 5.989, 19.282], [1.644, 2.25, 17.875], [3.502, 4.17, 23.361], [2.059, 7.668, 21.839], [4.65, 5.918, 22.927], [2.895, 3.923, 17.972], [9.973, 7.782, 19.143], [9.73, 0.459, 15.041], [9.898, 5.92, 22.943], [5.9, 5.919, 21.342], [5.942, 0.668, 23.308], [3.253, 0.835, 18.101], [6.994, 2.919, 17.538], [8.75, 7.671, 23.369], [3.579, 4.079, 13.905], [8.753, 0.677, 23.369], [8.877, 4.099, 15.53], [8.751, 4.169, 23.364], [4.648, 9.415, 22.933], [0.534, 9.478, 19.084], [0.649, 9.413, 21.357], [6.076, 6.851, 15.345], [6.026, 5.99, 19.181], [3.617, 2.406, 16.502], [0.693, 4.172, 23.307], [7.025, 7.697, 19.775], [4.286, 5.497, 18.234], [5.492, 7.731, 17.885], [3.177, 9.417, 21.545], [4.072, 2.586, 19.07], [0.38, 8.448, 15.117], [3.403, 7.974, 17.978], [8.429, 2.421, 21.545], [0.693, 0.67, 23.307], [7.315, 7.67, 21.836], [5.825, 4.114, 15.351], [3.501, 7.668, 23.36], [9.9, 9.419, 22.944], [6.201, 9.435, 19.057], [8.428, 9.422, 21.558], [3.174, 5.918, 21.544], [5.692, 2.146, 15.859], [0.656, 2.419, 21.352], [7.036, 0.681, 19.714], [9.522, 2.293, 17.544], [0.648, 5.923, 21.356], [3.18, 2.417, 21.551], [5.942, 4.175, 23.308], [6.029, 2.349, 19.203], [3.502, 0.666, 23.364], [0.224, 2.277, 19.284], [10.187, 2.201, 12.052], [4.639, 1.352, 14.407], [5.382, 0.89, 17.62], [7.316, 0.671, 21.841], [2.037, 7.429, 19.422], [8.427, 5.921, 21.554], [5.941, 7.665, 23.303], [7.393, 7.519, 16.608], [7.313, 4.171, 21.836], [8.606, 0.664, 16.835], [4.648, 2.418, 22.94], [7.522, 9.477, 17.359], [5.902, 2.425, 21.357], [4.226, 9.605, 19.006], [0.692, 7.67, 23.317], [5.902, 9.414, 21.35], [2.064, 4.168, 21.835], [2.065, 0.667, 21.836], [4.118, 6.657, 13.31], [1.857, 0.036, 15.004], [4.242, 5.65, 15.426], [2.185, 9.57, 17.649], [9.823, 0.517, 19.42], [3.24, 7.564, 16.016], [8.659, 4.141, 17.579], [7.474, 5.823, 17.742], [2.215, 8.237, 14.301], [2.646, 2.12, 14.545], [1.772, 4.348, 19.589], [7.418, 5.32, 14.5], [0.736, 3.17, 14.612], [-0.169, 10.018, 17.128], [4.133, 4.838, 12.211], [8.343, 4.053, 12.948], [1.931, 0.638, 19.738], [-0.13, 5.412, 17.415], [0.421, 5.166, 15.368], [0.534, 8.82, 11.818], [9.368, 2.386, 14.047]]}, "run_times": ["melt and quench of 2 cells with the learned potential PET-MAD, 64 runs (165 atoms): 3,863 to 7,156 s each on 4 vCPUs (AMD EPYC).", "r²SCAN relaxation, 128 runs (165 atoms): 141 to 1,082 s each on 16 vCPUs (AMD EPYC, Intel Xeon).", "HSE06 single point, 4 runs (165 atoms): 471 to 678 s each on 16 vCPUs (AMD EPYC)."]}